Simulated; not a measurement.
{"material": "A free film of tetragonal (P4₂/nmc) HfO2 with (110) faces, 8 layers of cations thick, with its lattice free, bare", "series": ["A free film of tetragonal (P4₂/nmc) HfO2 with (110) faces, 8 layers of cations thick, bare. What changes is the strain.", "A free film of tetragonal (P4₂/nmc) HfO2 with (110) faces, with its lattice free, bare. What changes is the thickness.", "A free film of HfO2 with faces that come from the fluorite cube's {100}, 8 layers of cations thick, with its lattice free, bare. What changes is the phase and its face.", "A free film of a compound in the phase tetragonal (P4₂/nmc) with (110) faces, 8 layers of cations thick, with its lattice free, bare. What changes is the compound."], "method": "Plane-wave PAW DFT in VASP 6.6.1, with static nuclei and a 600 eV cutoff, on a neutral periodic film of Hf16O32 with 14 Å of vacuum and a dipole correction. It was cut from the crystal's r²SCAN+rVV10 structure (indexed on a cell of 3.565, 3.565 and 5.157 Å at 90.0°, 90.0° and 90.0°), with a face of 5.042 × 5.157 Å at 90.0°. Energies are on a 2×2 k-mesh that is shifted off Γ. Levels are on a 2×2 one with Γ, which can miss a band's edge, and so are HSE06's energies, as differences from r²SCAN+rVV10's. One-shot HSE06 is HSE06's energy and levels on r²SCAN+rVV10's orbitals, without self-consistency. There is no vibrational energy, substrate or electrode. It began as the film that was found at that lattice with the help of the learned potential PET-MAD, whose search is in its own record, and r²SCAN+rVV10 then relaxed its atoms and its face's cell, with steps from PET-MAD. Areas are those before that, and its bonds are compared with the crystal's with that strain undone. Every atom was free, with no symmetry. The other functionals' values are single points on that structure and on its crystal's. By our own marks, a film keeps its phase if at most a twentieth of its middle layers' bonds break, as few are new, and as vectors they lie within 0.3 Å of the crystal's on average, and keep 40% of the differences between their lengths. A bond that moves by over 1.2 Å counts as broken.", "known_errors": ["r²SCAN+rVV10's bare surface energies, as means over Wulff shapes, against 17 measured on oxides, nearly all by calorimetry on powders: 28% off on average (our mark is 25%), and 7 are too large in size; the changes between them are 79% off (mark 50%), and 37 of 49 go the right way. This missed our marks. The measurements disagree too: monoclinic ZrO2 has 3.45 J/m² by its heat of solution (Radha et al., 2009), and 1.93 by that of adsorbing water (Drazin and Castro, 2015).", "r²SCAN+rVV10's shifts of the outer atoms, against 18 from diffraction on TiO2, Al2O3, MgO and ZnO: 64% off on average (our mark is 40%), and 12 are too large in size; 16 of 18 have the right sign. This missed our marks.", "The crystals' ionisation energies in HSE06, one-shot or self-consistent, against 9 from photoemission on oxides and GaN: 7% off on average (our mark is 10%), and 3 are too large in size; the changes between them are 71% off (mark 50%), and 24 of 27 go the right way. This missed our marks.", "A search with twice the effort, from another seed, found a lower form, by over 0.02 J/m², in 0 of 40 bare films that keep their phase. The largest gain was 0.00 J/m², or 0% of their mean surface energy.", "The records give the forms so found, but a film with no such start may have missed as much.", "In PBEsol, Quantum ESPRESSO's energies for each area differ from VASP's by 1.1% on average, in 82 of our bare films.", "On average over the 348 of our bare HfO2 films that had both, one-shot HSE06 differs from self-consistent HSE06 by 0.3% in the energy for each area, +0.05 eV (+0.6%) in the ionisation energy and +0.13 eV (+2.5%) in the gap.", "Another code, our DFT code, with its own PAW files, puts the polar, antipolar and tetragonal crystals' r²SCAN+rVV10 energies over the monoclinic's within 2.1 meV per cation of VASP's, and within 3.5%."], "doubts": ["Some of these results are doubtful; see the notes after them."], "thickness_at_the_crystal's_density_nm": 2.02, "energies": {"about": "The film's energy over that of its crystal, for the area of its two faces, so it's their mean.", "surface_energy_J_per_m2": {"r²SCAN+rVV10": 2.071, "r²SCAN": 1.812, "PBEsol": 1.718, "LDA": 1.96, "one-shot HSE06": 1.654, "HSE06": 1.65, "spread_as_percent_of_the_main_value": 20}, "the_compound's_usual_phase": "monoclinic (P2₁/c)", "the_film's_energy_over_that_phase's_crystal_meV_per_cation": {"r²SCAN+rVV10": 548.0, "r²SCAN": 515.2, "PBEsol": 483.4, "LDA": 512.1, "one-shot HSE06": 491.1, "HSE06": 489.4}, "its_own_crystal's_part_of_that_meV_per_cation": {"r²SCAN+rVV10": 127.8, "r²SCAN": 147.5, "PBEsol": 134.8, "LDA": 114.6, "one-shot HSE06": 155.5, "HSE06": 154.7}}, "r²SCAN+rVV10_stress": {"principal_strains_percent": [-0.46, -2.11], "energy_gained_by_freeing_the_lattice_meV_per_cation": 16.0}, "levels_eV": {"the_top's_vacuum_over_the_bottom's": {"r²SCAN+rVV10": -0.08, "r²SCAN": -0.09, "PBEsol": -0.08, "LDA": -0.08, "HSE06": -0.09}, "about_the_edges": "Against the vacuum beside each face. The film's own edges are its last filled and first empty levels, wherever in the film they lie. The crystal's edges are those of the bulk, placed by the mean potential at the middle layers' cations, so they leave out surface states and confinement.", "the_film's_own_edges": {"r²SCAN+rVV10": {"top": {"ionisation_energy": 7.66, "electron_affinity": 3.5}, "bottom": {"ionisation_energy": 7.74, "electron_affinity": 3.58}, "gap": 4.16}, "one-shot HSE06": {"top": {"ionisation_energy": 8.44, "electron_affinity": 3.01}, "bottom": {"ionisation_energy": 8.52, "electron_affinity": 3.09}, "gap": 5.43}, "HSE06": {"top": {"ionisation_energy": 8.39, "electron_affinity": 3.08}, "bottom": {"ionisation_energy": 8.48, "electron_affinity": 3.17}, "gap": 5.31}}, "the_crystal's_edges": {"r²SCAN+rVV10": {"top": {"ionisation_energy": 8.32, "electron_affinity": 3.15}, "bottom": {"ionisation_energy": 8.41, "electron_affinity": 3.24}, "gap": 5.17}, "one-shot HSE06": {"top": {"ionisation_energy": 9.04, "electron_affinity": 2.69}, "bottom": {"ionisation_energy": 9.12, "electron_affinity": 2.78}, "gap": 6.34}, "HSE06": {"top": {"ionisation_energy": 9.06, "electron_affinity": 2.82}, "bottom": {"ionisation_energy": 9.15, "electron_affinity": 2.91}, "gap": 6.24}}}, "r²SCAN+rVV10_structure": {"about": "Coordinations are Hoppe's effective ones, with their weighted bond lengths. An anion's charge is Bader's, with its hydrogens'. A face's anions are those down to 1.2 Å under its outer layer of cations.", "space_group_within_0.05_A": "P1", "its_cut_leaves_two_like_faces": true, "the_crystal": {"coordination": 6.8, "bond_A": 2.143, "bader_charge_e": 2.67, "anions": ["8 O on 4 cations at 2.21 Å, -1.33 e"]}, "layers_of_cations_from_the_top": {"coordination": [4.8, 6.3, 7.0, 7.0, 7.0, 7.0, 6.3, 4.8], "bond_A": [2.044, 2.12, 2.147, 2.145, 2.146, 2.148, 2.124, 2.051], "bader_charge_e": [2.58, 2.66, 2.67, 2.67, 2.67, 2.67, 2.66, 2.59]}, "spacings_between_them_A": [2.636, 2.563, 2.554, 2.542, 2.546, 2.577, 2.608], "their_changes_from_the_crystal's_percent": [4.5, 1.7, 1.3, 0.8, 1.0, 2.2, 3.5], "each_face's_anions_and_any_foreign_ones_inside": {"top": ["2 O on 2 cations at 2.02 Å, -1.26 e", "2 O on 3 cations at 2.10 Å, -1.32 e"], "bottom": ["2 O on 2 cations at 2.02 Å, -1.26 e", "2 O on 4 cations at 2.23 Å, -1.33 e"]}, "cell_A": [[5.016, -0.015, 0.0], [-0.015, 5.051, 0.0], [0.0, 0.0, 34.0]], "fractional_positions": {"O": "0.7624 0.2382 0.7934; 0.2631 0.7318 0.7918; 0.2817 0.2071 0.7382; 0.7833 0.7234 0.7365; 0.7783 0.2234 0.7173; 0.2927 0.7001 0.7152; 0.2385 0.2259 0.6572; 0.7487 0.7670 0.6562; 0.7444 0.2694 0.6440; 0.2342 0.7286 0.6426; 0.2323 0.2892 0.5786; 0.7478 0.7197 0.5781; 0.7421 0.2142 0.5714; 0.2372 0.7965 0.5706; 0.7421 0.3004 0.4998; 0.2423 0.2144 0.4997; 0.2433 0.7041 0.4995; 0.7432 0.7908 0.4995; 0.7414 0.2135 0.4285; 0.2442 0.7908 0.4282; 0.2514 0.2850 0.4209; 0.7341 0.7196 0.4207; 0.7374 0.2751 0.3561; 0.2469 0.7325 0.3557; 0.2484 0.2346 0.3427; 0.7384 0.7748 0.3424; 0.7564 0.2676 0.2825; 0.2569 0.7640 0.2823; 0.2556 0.2646 0.2630; 0.7579 0.7670 0.2623; 0.7523 0.2612 0.2067; 0.2526 0.7613 0.2066", "Hf": "0.0057 0.9906 0.7659; 0.5114 0.4870 0.7640; 0.4984 0.0004 0.6888; 0.9937 0.5033 0.6861; 0.4949 0.5006 0.6122; 0.9936 0.0022 0.6120; 0.9927 0.5037 0.5384; 0.4939 0.0027 0.5355; 0.9940 0.0026 0.4633; 0.4934 0.5024 0.4611; 0.9938 0.5030 0.3876; 0.4936 0.0027 0.3871; 0.4930 0.5022 0.3127; 0.9946 0.0033 0.3103; 0.5010 0.0104 0.2348; 0.0018 0.5105 0.2348"}}, "notes_on_the_results": {"doubts": ["It isn't the lowest form, as even at the crystal's own lattice a film that we count as having left this phase lies 0.62 J/m² lower in r²SCAN+rVV10."]}, "run_times": ["a crystal's r²SCAN+rVV10 relaxation in VASP, with steps from PET-MAD, 6 runs (12 atoms): 264 to 519 s each on 8 vCPUs (AMD EPYC).", "a search of the faces with the learned potential PET-MAD, 2 runs (48 atoms): 381 to 490 s each on 16 vCPUs (Intel Xeon).", "a film's r²SCAN+rVV10 relaxation in VASP, with steps from PET-MAD, 16 runs (48 atoms): 342 to 2,262 s each on 16 vCPUs (AMD EPYC, Intel Xeon).", "relaxations with the learned potential PET-MAD, 3 runs (48 atoms): 59 to 181 s each on 8 vCPUs (AMD EPYC, Intel Xeon).", "a film's single points in VASP, in r²SCAN+rVV10, r²SCAN, PBEsol and the LDA, with Bader's charges by critic2 (48 atoms): 803 s on 16 vCPUs (AMD EPYC).", "a film's one-shot HSE06 single point in VASP, after one in r²SCAN+rVV10 (48 atoms): 619 s on 16 vCPUs (AMD EPYC).", "a film's HSE06 single point in VASP, after one in r²SCAN+rVV10 (48 atoms): 3,242 s on 32 vCPUs (Intel Xeon).", "a crystal's single points in VASP, in r²SCAN+rVV10, r²SCAN, PBEsol and the LDA, with Bader's charges by critic2, 2 runs (12 atoms): 212 to 288 s each on 8 vCPUs (AMD EPYC).", "a crystal's one-shot HSE06 single point in VASP, after one in r²SCAN+rVV10, 3 runs (12 atoms): 132 to 157 s each on 8 vCPUs (AMD EPYC).", "a crystal's HSE06 single point in VASP, after one in r²SCAN+rVV10 (12 atoms): 391 s on 16 vCPUs (Intel Xeon).", "a crystal's HSE06 single point in VASP, after one in r²SCAN+rVV10, 2 runs (12 atoms): 583 to 947 s each on 32 vCPUs (AMD EPYC).", "a crystal's r²SCAN+rVV10 relaxation in VASP, with steps from PET-MAD, 3 runs (12 to 24 atoms): 415 to 482 s each on 16 vCPUs (AMD EPYC).", "a crystal's single points in VASP, in r²SCAN+rVV10, r²SCAN, PBEsol and the LDA, with Bader's charges by critic2 (12 atoms): 176 s on 16 vCPUs (AMD EPYC)."]}